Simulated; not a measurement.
{"formula": "Na5Y4Si4O16F", "space_group": "I-4", "property": "dielectric response", "method": {"name": "r²SCAN perturbation theory, at 0 K", "program": "dft", "known_error": "In our tests against measurements, in r²SCAN, electronic permittivities of main-group and closed-shell compounds were typically 4% too high (65 crystals), and static ones under 20 were 4% off (85, mostly measured at room temperature)."}, "notes": ["The indices and the reflectance, at normal incidence, hold well below the gap and above the vibrations, and the polarisability is by Clausius and Mossotti's relation. A single permittivity is a mean over directions, and the single index and the reflectance follow from the mean electronic permittivity. The principal indices are listed lowest first, and the birefringence is their spread.", "Tensors have x along a and y in the plane of a and b, and a Born tensor is that of the atom at its site's listed position, with a row for each direction of the field. An element's sites are numbered in the structure's order.", "The listed frequencies are harmonic, at Γ and transverse, with each degenerate set given once. Stability away from Γ wasn't calculated.", "The static permittivity is for a cell that keeps its shape, so it leaves out any part from a piezoelectric strain.", "The remaining notes are on the crystal's structure and ground state.", "The gap in r²SCAN is typically 20 to 30% too narrow, by our tests."], "values": {"static_permittivity": 11.5, "electronic_permittivity": 2.96, "ionic_permittivity": 8.54, "refractive_index": 1.72, "principal_refractive_indices": [1.715, 1.715, 1.729], "birefringence": 0.013, "reflectance_below_the_gap": 0.07, "electronic_polarisability_Å3_per_formula_unit": 34.0, "static_permittivity_tensor": [[9.76, 0, 0], [0, 9.76, 0], [0, 0, 15.0]], "electronic_permittivity_tensor": [[2.94, 0, 0], [0, 2.94, 0], [0, 0, 2.99]], "born_charges_e": [{"site": "Na1", "mean": 1.12, "tensor": [[1.11, 0.02, 0], [-0.02, 1.11, 0], [0, 0, 1.12]]}, {"site": "Na2", "mean": 1.13, "tensor": [[1.15, 0.05, 0], [0.07, 1.16, 0.01], [-0.01, 0.01, 1.07]]}, {"site": "Y", "mean": 3.67, "tensor": [[4.01, -0.17, -0.16], [-0.15, 3.42, -0.01], [-0.05, -0.05, 3.57]]}, {"site": "Si", "mean": 2.93, "tensor": [[2.77, 0.44, -0.03], [0.38, 2.65, 0.08], [-0.09, 0.01, 3.36]]}, {"site": "O1", "mean": -2.0, "tensor": [[-2.27, -0.05, -0.53], [-0.07, -1.34, -0.4], [-0.49, -0.4, -2.39]]}, {"site": "O2", "mean": -1.98, "tensor": [[-2.13, -0.14, 0.37], [-0.09, -1.38, 0.42], [0.39, 0.44, -2.43]]}, {"site": "O3", "mean": -1.77, "tensor": [[-1.85, -0.15, -0.02], [-0.14, -2.1, -0.08], [0, -0.1, -1.35]]}, {"site": "O4", "mean": -1.91, "tensor": [[-1.81, 0.23, 0.32], [0.19, -2.02, 0.04], [0.35, 0.01, -1.88]]}, {"site": "F", "mean": -1.39, "tensor": [[-1.62, -0.06, 0], [0.06, -1.62, 0], [0, 0, -0.92]]}], "infrared_active_frequencies_cm-1": [88, 102, 103, 114, 130, 141, 145, 164, 168, 178, 185, 187, 205, 206, 225, 230, 232, 235, 253, 264, 274, 284, 286, 303, 319, 322, 377, 390, 413, 440, 493, 506, 523, 537, 567, 568, 860, 867, 901, 910, 931, 931, 965, 974], "permittivity_that_each_adds": [0.06, 0.08, 1.77, 0.08, 0.04, 0.03, 0.03, 0.61, 0.0, 0.56, 0.13, 0.26, 0.08, 0.8, 0.01, 0.2, 0.86, 0.08, 0.55, 0.0, 0.21, 0.83, 0.25, 0.1, 0.02, 0.02, 0.0, 0.0, 0.0, 0.0, 0.01, 0.26, 0.04, 0.05, 0.0, 0.01, 0.0, 0.04, 0.13, 0.03, 0.18, 0.03, 0.09, 0.0], "other_optical_frequencies_cm-1": [111, 136, 142, 158, 173, 179, 206, 222, 241, 250, 269, 320, 385, 417, 496, 519, 547, 856, 908, 924, 977], "highest_polar_longitudinal_frequency_cm-1": 1037}, "structure": {"cell": {"a": 11.556, "c": 5.401}, "sites": [["Na", "2a", 0, 0, 0], ["Na", "8g", 0.0891, 0.3946, 0.489], ["Y", "8g", 0.1154, 0.8177, 0.476], ["Si", "8g", 0.1037, 0.2471, 0.9887], ["O", "8g", 0.0338, 0.2076, 0.741], ["O", "8g", 0.0486, 0.1853, 0.2316], ["O", "8g", 0.1093, 0.3873, 0.0183], ["O", "8g", 0.2036, 0.7638, 0.0667], ["F", "2b", 0, 0, 0.5]], "relaxed_in": "r²SCAN", "starting_structure": "a calculated one from the Materials Project"}, "ground_state": {"method": "r²SCAN", "program": "dft", "energy_above_hull_meV_per_atom": 3, "magnetic_order": "none"}, "notes_on_the_results": {"notes": ["Of the 8.54 that the ions add to the mean permittivity, 1.77 comes from the vibration at 103 cm⁻¹ (kinetic energy 83% Na), 0.86 from that at 232 cm⁻¹ (48% O, 27% Na, 13% Si and 11% Y) and 0.83 from that at 284 cm⁻¹ (64% O, 20% Y and 10% Si). The polar vibrations' mean frequency, weighted by what each adds and taken over inverse squares, is 165 cm⁻¹.", "The lowest optical vibration's kinetic energy is 77% Na, and the highest one's 58% O and 42% Si."]}, "run_times": {"this_property": ["r²SCAN DFPT Γ-point phonons, permittivity and Born charges with their ground state (30 atoms, 24 k-points, further k-points of its own for the field's response): 68 s on 16 vCPUs (AMD EPYC)."]}}